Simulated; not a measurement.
{"formula": "Ir3Zn4", "space_group": "P6_3/m", "property": "Mössbauer parameters", "of": {"nucleus": "193Ir"}, "method": {"name": "r²SCAN", "program": "dft", "known_error": "These runs use's own PAW data, which differ from the ground state's."}, "notes": ["Spin–orbit coupling is left out, which can move the gradients at and beside Ir. In our tests it moved some heavy elements' by next to nothing, and Bi's in Bi₂Se₃ by over half."], "structure": {"cell": {"a": 7.077, "c": 4.477}, "sites": [["Ir", "6h", 0.0369, 0.2462, 0.25], ["Zn", "2c", "1/3", "2/3", 0.25], ["Zn", "6h", 0.4615, 0.3794, 0.25]], "relaxed_in": "r²SCAN", "starting_structure": "a calculated one from the Open Quantum Materials Database"}, "values": {"sites": {"Ir": {"isomer_shift_mm_per_s": -0.4, "quadrupole_splitting_mm_per_s": -0.38, "Vzz_1e21_V_per_m2": -2.42, "asymmetry": 0.29, "Vzz_axis": "at right angles to c (towards a neighbouring Zn)"}}}, "ground_state": {"method": "r²SCAN", "program": "dft", "energy_above_hull_meV_per_atom": 105, "magnetic_order": "none"}, "notes_on_the_results": {"notes": ["The parameters are for atoms at rest. Velocities are for the γ ray of 73 keV. The splitting has the sign of eQVzz, for the ground level's tabulated quadrupole moment Q of +751 mb (Stone, IAEA, INDC(NDS)-0833, 2021).", "At Ir, a coarser mesh of k-points changes the quadrupole splitting by 0.07 mm/s.", "By Löwdin's projections in the DFT code, Ir's d orbitals hold 8.31 electrons, and dxy + dx²−y² − (dxz + dyz)/2 − dz² is −0.01, with z along the axis of Vzz. These counts move charge from anions to cations, so they compare only between sites with like neighbours, and to about 0.03 electron. A positive imbalance makes Vzz more positive, but uneven p orbitals, which aren't counted, often outweigh it.", "The isomer shift is against Ir metal, from the density at the nucleus by a straight line that is fitted to the measured shifts of 7 sites. So few sites make the known error itself unsure, and five of them are complex ions, which we calculated in salts of our own choice."]}, "run_times": {"this_property": ["r²SCAN single point with electric field gradients (14 atoms, 1,134 k-points): 93 s on 4 vCPUs (Intel Xeon).", "r²SCAN single point with electric field gradients on a coarser k-mesh as a check (14 atoms, 539 k-points): 14 s on 4 vCPUs (Intel Xeon).", "r²SCAN single point (14 atoms, 539 k-points): 39 s on 4 vCPUs (Intel Xeon).", "Together these used 9.7 vCPU-minutes."]}}